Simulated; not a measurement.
{"formula": "Ca2FeSi2", "space_group": "C2/m", "property": "Bader charges", "method": {"name": "r²SCAN, with Bader's analysis of the density", "program": "our DFT code", "known_error": "In our tests on over 100 crystals, our DFT code's and VASP's mean charges of an element differed by 0.01 e in the median, and by about 0.3 e at most, in perchlorates, where our DFT code's match a calculation with all the electrons."}, "notes": ["Sites are numbered by element in the order of the structure's list, and are given only where an element's atoms differ by 0.05 e or more.", "A Bader charge is not an oxidation state: in a salt it's usually smaller, and in an alloy it also counts how the atoms share the space.", "Our own script averages the atoms' charges, and gives any maximum of the density on a bond between two like atoms of a non-metal or metalloid to those atoms.", "Electrons between the atoms, as in an electride, count as an atom's unless the density has a maximum there.", "The remaining notes are on the crystal's structure and ground state.", "r²SCAN puts the magnetic metals Cr, Fe and Co too low in energy beside many of their compounds, so one that has been made can seem unstable, most of all where that element is among its competing phases.", "A non-collinear magnetic order, of which none was calculated, may be lower.", "r²SCAN can give a metal moments that are too large, or that the real one lacks, and can choose the wrong order."], "caution": "The crystal's structure or ground state is in some doubt; see the notes after the results.", "structure": {"cell": {"a": 10.702, "b": 4.313, "c": 10.295, "beta": 119.62}, "sites": [["Ca", "4i", 0.0038, 0, 0.1737], ["Ca", "4i", 0.1874, 0, 0.6056], ["Fe", "4i", 0.2774, 0, 0.1292], ["Si", "4i", 0.3467, 0, 0.9357], ["Si", "4i", 0.5017, 0, 0.3801]], "relaxed_in": "r²SCAN", "starting_structure": "a calculated one from the Alexandria database"}, "values": {"mean_charges_e": {"Ca": 1.34, "Fe": -0.12, "Si": -1.27}, "charges_of_unlike_sites_e": {"Si1": -1.02, "Si2": -1.53}, "mean_basin_volumes_Å3": {"Ca": 14.3, "Fe": 17.4, "Si": 28.7}}, "ground_state": {"method": "r²SCAN", "program": "our DFT code", "energy_above_hull_meV_per_atom": 94, "magnetic_order": "antiferromagnetic"}, "notes_on_the_results": {"notes": ["The remaining notes are on the crystal's structure and ground state.", "In its magnetic order, a distortion strains the crystal by up to 0.4% and shifts atoms by up to 0.02 Å, which is averaged out in the structure that is given."]}, "run_times": {"this_property": ["Our DFT code, r²SCAN single point with Bader charges (20 atoms, 288 k-points, spin-polarised): 2.4 min on 16 vCPUs (AMD EPYC)."]}}